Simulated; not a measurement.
{"material": "amorphous Hf₀.₆Y₀.₄O₁.₈ on Si", "family": "amorphous insulators on silicon, germanium and other cubic channels", "design": {"channel": "Si", "host": "Hf", "guest": "Y", "share": 0.4, "nitrogen": 0}, "what": "one periodic stack of amorphous Hf₀.₆Y₀.₄O₁.₈ and Si(001), with two interfaces", "formula": "Hf24Y16O88Si88", "method": "A stack is periodic, with two abrupt interfaces on Si(001), and has no native oxide, interlayer, hydrogen or fixed charge. The insulator has just enough extra anions to take the electrons of the faces' cut bonds. The insulator was melted and quenched between the faces by the learned potential PET-MAD, with every mass set to 25 u, under restraints that keep the channel whole, its back bonds free of anions, the anions apart and the film unpolarised. Then r²SCAN relaxed it for up to about eight steps at one k-point, with the channel's inner planes held, and lined up the two sides by the potentials at their atoms. The insulator's edges are medians over 6 cells of the glass alone, which PET-MAD quenched and r²SCAN relaxed. They are from PBE0 with 1/ε∞ of exact exchange, in one snapshot of PET-MAD's zero-point and 300 K vibrations. The channel's edges are HSE06's at r²SCAN's lattice, with the valence edge raised as spin–orbit coupling raises r²SCAN's. The code is our DFT code, but for the channel's lattice and spin–orbit shift and the glass's ε∞, which are VASP's.", "check_against_measurements": {"summary": "This method failed its check, against internal photoemission from one group on 12 channels and photoemission from seven groups on silicon. Between channels, a change in the insulator's conduction edge over the channel's valence edge was 0.68 eV off (root mean square), where 0.5 was allowed and predicting no change gives 0.70. A change of insulator was 0.69 eV off for electrons, against 0.64, and 0.87 for holes, against 0.92. Without silica, both were about twice as far off as predicting no change. Against internal photoemission, the conduction edges of insulators other than silica lay 0.5 eV too low on silicon, on average, and 0.5 eV too high on germanium. Barriers for holes were 0.7 eV too high on average, and Al₂O₃'s and HfO₂'s on silicon 0.9 to 2.3 eV too high. Nine of the alloy channels weren't compared, SiGe among them. The channel's gap, which the barrier for electrons subtracts, is unchecked, as are the density, the permittivity and the bonds.", "properties": {}}, "caveats": ["The potential feels no long-range field, and it sets where the ions near the interface end up, and so the interface's dipole. Melting eight pairs again in r²SCAN moved their mean barriers by up to 0.7 eV, and the standard errors leave that out.", "A stack has a gap if r²SCAN gives it over 0.3 eV at its one k-point. The others are averaged in, and the mean is unsound if they are the majority.", "By our own rule, a cell is partly crystallised if its cations' strongest Bragg peak is over half a perfect crystal's. Glassy ones have 0.15 to 0.4 of it, and some lie between.", "The hybrid's gaps of these glasses can miss those of real films by about 2 eV either way. Silica's is 9.9 eV against a measured 8.9 (Afanas'ev and Stesmans, 2000)."], "against_photoemission": "This very pair wasn't compared. In the check's HfO₂ on Si, the insulator's conduction edge over the channel's valence edge is 0.65 eV below the median of 3 series of measurements (whose values span 0.1 eV), and the barrier for holes is 1.12 eV above the median of 6 series of measurements (whose values span 0.6 eV). In the check's Hf₀.₇Si₀.₃O₂ on Si, the insulator's conduction edge over the channel's valence edge is 0.37 eV below the median of 2 series of measurements (whose values span 0.5 eV), and the barrier for holes is 1.20 eV above the median of 2 series of measurements (whose values span 0.6 eV). In the check's Hf₀.₉Si₀.₁O₂ on Si, the insulator's conduction edge over the channel's valence edge is 0.25 eV below one group's measured value, and the barrier for holes is 0.63 eV above one group's measured value. This design may miss by another amount.", "this_stack": {"electron_barrier_ev": 2.078, "hole_barrier_ev": 3.023, "r2scan_gap_at_one_k_point_ev": 1.15}, "mean_of_all_stacks": {"electron_barrier_ev": 1.6, "hole_barrier_ev": 3.505, "percent_with_a_gap": 100.0}, "partly_crystallised": false, "strongest_bragg_peak_of_the_cations": 0.222, "mean_atom_of_the_channel_faces": {"bonds_to_insulator_anions": 2.0, "bonds_to_insulator_cations": 0.0, "bonds_along_the_face": 0.0, "share_with_under_four_bonds": 0.0}, "largest_force_left_ev_angstrom": 0.273, "quench_ps": 13.8, "structure_from_learned_potential": {"lattice_angstrom": [[10.88, 0.0, 0.0], [0.0, 10.88, 0.0], [0.0, 0.0, 31.774]], "sites_fractional": [["Si", 0.9766, 0.9765, 0.4281], ["Si", 0.2477, 0.2912, 0.439], ["Si", 0.0007, 0.5104, 0.432], ["Si", 0.2982, 0.7917, 0.4319], ["Si", 0.4992, 0.0009, 0.4185], ["Si", 0.7091, 0.1947, 0.4329], ["Si", 0.4731, 0.4719, 0.421], ["Si", 0.7835, 0.7511, 0.429], ["Si", 0.1194, 0.3816, 0.3878], ["Si", 0.358, 0.1361, 0.3892], ["Si", 0.132, 0.8752, 0.3897], ["Si", 0.3733, 0.6312, 0.3851], ["Si", 0.6247, 0.3576, 0.3868], ["Si", 0.8636, 0.1137, 0.3862], ["Si", 0.633, 0.8642, 0.3858], ["Si", 0.8782, 0.6169, 0.3824], ["Si", 0.9959, 0.2482, 0.3453], ["Si", 0.2473, 0.0026, 0.3441], ["Si", 0.0059, 0.75, 0.3436], ["Si", 0.2465, 0.5017, 0.3432], ["Si", 0.4922, 0.2451, 0.343], ["Si", 0.7466, 0.994, 0.3412], ["Si", 0.503, 0.7476, 0.3422], ["Si", 0.7453, 0.4935, 0.343], ["Si", 0.125, 0.125, 0.2996], ["Si", 0.375, 0.375, 0.2996], ["Si", 0.125, 0.625, 0.2996], ["Si", 0.375, 0.875, 0.2996], ["Si", 0.625, 0.125, 0.2996], ["Si", 0.875, 0.375, 0.2996], ["Si", 0.625, 0.625, 0.2996], ["Si", 0.875, 0.875, 0.2996], ["Si", 0.0, 0.0, 0.2568], ["Si", 0.25, 0.25, 0.2568], ["Si", 0.0, 0.5, 0.2568], ["Si", 0.25, 0.75, 0.2568], ["Si", 0.5, 0.0, 0.2568], ["Si", 0.75, 0.25, 0.2568], ["Si", 0.5, 0.5, 0.2568], ["Si", 0.75, 0.75, 0.2568], ["Si", 0.125, 0.375, 0.214], ["Si", 0.375, 0.125, 0.214], ["Si", 0.125, 0.875, 0.214], ["Si", 0.375, 0.625, 0.214], ["Si", 0.625, 0.375, 0.214], ["Si", 0.875, 0.125, 0.214], ["Si", 0.625, 0.875, 0.214], ["Si", 0.875, 0.625, 0.214], ["Si", 0.0, 0.25, 0.1712], ["Si", 0.25, 0.0, 0.1712], ["Si", 0.0, 0.75, 0.1712], ["Si", 0.25, 0.5, 0.1712], ["Si", 0.5, 0.25, 0.1712], ["Si", 0.75, 0.0, 0.1712], ["Si", 0.5, 0.75, 0.1712], ["Si", 0.75, 0.5, 0.1712], ["Si", 0.125, 0.125, 0.1284], ["Si", 0.375, 0.375, 0.1284], ["Si", 0.125, 0.625, 0.1284], ["Si", 0.375, 0.875, 0.1284], ["Si", 0.625, 0.125, 0.1284], ["Si", 0.875, 0.375, 0.1284], ["Si", 0.625, 0.625, 0.1284], ["Si", 0.875, 0.875, 0.1284], ["Si", 1.0, 0.0017, 0.0876], ["Si", 0.2521, 0.2504, 0.0853], ["Si", 0.0034, 0.4996, 0.084], ["Si", 0.2525, 0.748, 0.0853], ["Si", 0.5012, 0.001, 0.0826], ["Si", 0.7504, 0.2501, 0.0851], ["Si", 0.5014, 0.4992, 0.0861], ["Si", 0.7489, 0.7544, 0.0845], ["Si", 0.1403, 0.3831, 0.0406], ["Si", 0.3717, 0.1266, 0.0401], ["Si", 0.1255, 0.8782, 0.0462], ["Si", 0.3875, 0.6317, 0.0425], ["Si", 0.626, 0.3756, 0.0427], ["Si", 0.8855, 0.1321, 0.0439], ["Si", 0.6337, 0.8852, 0.0376], ["Si", 0.8769, 0.6274, 0.043], ["Si", 0.0349, 0.2336, 0.0018], ["Si", 0.2256, 0.0122, 0.9998], ["Si", 0.9832, 0.7766, 0.0035], ["Si", 0.2849, 0.496, 0.9971], ["Si", 0.4809, 0.2735, 0.9995], ["Si", 0.7885, 0.9969, 0.9968], ["Si", 0.5334, 0.731, 0.9975], ["Si", 0.7368, 0.518, 0.001], ["Y", 0.5115, 0.5113, 0.5914], ["O", 0.8474, 0.2753, 0.625], ["Y", 0.1866, 0.8773, 0.8182], ["O", 0.1564, 0.3046, 0.8114], ["O", 0.341, 0.4043, 0.6148], ["O", 0.8323, 0.8671, 0.5314], ["Y", 0.7208, 0.7392, 0.5682], ["Y", 0.6348, 0.137, 0.9025], ["O", 0.7452, 0.2521, 0.7905], ["O", 0.5295, 0.2269, 0.9544], ["O", 0.9981, 0.2817, 0.9545], ["O", 0.5224, 0.2541, 0.7325], ["O", 0.4253, 0.5725, 0.6967], ["O", 0.3825, 0.3175, 0.8004], ["O", 0.7762, 0.5335, 0.8268], ["Hf", 0.2748, 0.4619, 0.8243], ["O", 0.4483, 0.197, 0.8697], ["O", 0.056, 0.7999, 0.5644], ["Y", 0.7293, 0.4612, 0.4834], ["O", 0.2367, 0.5539, 0.9526], ["O", 0.0988, 0.1523, 0.8726], ["Hf", 0.0037, 0.6853, 0.6149], ["O", 0.5777, 0.4721, 0.7871], ["O", 0.9363, 0.3502, 0.8798], ["O", 0.7799, 0.9745, 0.7662], ["O", 0.8395, 0.3131, 0.7187], ["O", 0.1561, 0.8967, 0.7422], ["Hf", 0.421, 0.6267, 0.5022], ["Y", 0.5497, 0.1898, 0.7982], ["Y", 0.3538, 0.9658, 0.7265], ["O", 0.2014, 0.2216, 0.5921], ["Hf", 0.5887, 0.5934, 0.8356], ["O", 0.6537, 0.3296, 0.8857], ["O", 0.3073, 0.7837, 0.6932], ["Y", 0.4613, 0.3844, 0.906], ["Hf", 0.7151, 0.574, 0.6776], ["O", 0.5985, 0.0941, 0.4437], ["O", 0.1768, 0.2848, 0.4842], ["Y", 0.9739, 0.2281, 0.499], ["O", 0.145, 0.5705, 0.7025], ["O", 0.0969, 0.3128, 0.6579], ["O", 0.0157, 0.0546, 0.4683], ["O", 0.6331, 0.7214, 0.7041], ["Hf", 0.9413, 0.9402, 0.5762], ["Y", 0.2986, 0.7794, 0.9239], ["O", 0.9041, 0.7779, 0.8401], ["O", 0.6338, 0.6214, 0.9885], ["O", 0.3462, 0.8072, 0.7812], ["O", 0.9889, 0.3577, 0.5622], ["O", 0.1364, 0.5554, 0.6093], ["O", 0.0916, 0.6963, 0.7877], ["O", 0.8354, 0.5596, 0.7269], ["O", 0.362, 0.4959, 0.5359], ["O", 0.0638, 0.6178, 0.4593], ["Hf", 0.8275, 0.4308, 0.5929], ["O", 0.943, 0.9544, 0.8997], ["O", 0.9568, 0.1103, 0.7966], ["O", 0.5202, 0.9978, 0.7652], ["O", 0.2463, 0.0728, 0.6789], ["Y", 0.0944, 0.4484, 0.9129], ["O", 0.0458, 0.7304, 0.9598], ["O", 0.4825, 0.2161, 0.6477], ["Hf", 0.9813, 0.2709, 0.824], ["O", 0.3666, 0.3859, 0.4432], ["Y", 0.1984, 0.4029, 0.5627], ["Y", 0.8215, 0.968, 0.8313], ["O", 0.9725, 0.066, 0.7064], ["O", 0.0315, 0.029, 0.6256], ["O", 0.9232, 0.4234, 0.4651], ["Hf", 0.2732, 0.1929, 0.8457], ["O", 0.7714, 0.6685, 0.4728], ["O", 0.8255, 0.1433, 0.8703], ["O", 0.7618, 0.2506, 0.4767], ["O", 0.4184, 0.5352, 0.8563], ["O", 0.388, 0.389, 0.9809], ["O", 0.1184, 0.1137, 0.9862], ["O", 0.8836, 0.6129, 0.5614], ["O", 0.1373, 0.7797, 0.8785], ["O", 0.6228, 0.6637, 0.6257], ["O", 0.0568, 0.7898, 0.661], ["O", 0.3129, 0.3668, 0.6959], ["O", 0.5988, 0.7643, 0.8185], ["Hf", 0.9536, 0.1334, 0.9119], ["O", 0.2871, 0.7321, 0.4788], ["Hf", 0.7797, 0.4616, 0.8961], ["O", 0.6913, 0.4507, 0.5493], ["O", 0.1187, 0.529, 0.8496], ["Hf", 0.4429, 0.4269, 0.7393], ["Hf", 0.2971, 0.2365, 0.6497], ["O", 0.474, 0.7697, 0.9539], ["Hf", 0.8484, 0.135, 0.7423], ["O", 0.7098, 0.1085, 0.6967], ["Hf", 0.6301, 0.266, 0.6779], ["Hf", 0.0937, 0.9573, 0.6836], ["Hf", 0.7579, 0.4289, 0.7667], ["Hf", 0.9658, 0.6025, 0.8231], ["O", 0.6162, 0.0158, 0.8453], ["O", 0.9502, 0.4279, 0.7878], ["O", 0.8797, 0.878, 0.9865], ["O", 0.3061, 0.0469, 0.8095], ["Y", 0.9917, 0.4359, 0.6998], ["O", 0.5396, 0.5364, 0.4631], ["O", 0.3607, 0.8638, 0.8656], ["O", 0.892, 0.8534, 0.4434], ["O", 0.9319, 0.5917, 0.8924], ["O", 0.777, 0.0747, 0.9527], ["O", 0.4059, 0.8983, 0.4413], ["Y", 0.6575, 0.9209, 0.7173], ["Hf", 0.2735, 0.5296, 0.6565], ["Hf", 0.223, 0.6974, 0.7419], ["O", 0.2654, 0.3587, 0.8854], ["O", 0.6645, 0.426, 0.6339], ["Hf", 0.0148, 0.2085, 0.6104], ["O", 0.633, 0.5705, 0.8953], ["O", 0.3788, 0.646, 0.6211], ["Y", 0.9637, 0.7254, 0.5059], ["O", 0.7938, 0.4588, 0.9586], ["O", 0.6292, 0.4405, 0.7117], ["O", 0.3119, 0.546, 0.7703], ["O", 0.5377, 0.6832, 0.5423], ["O", 0.2637, 0.9424, 0.9579], ["Hf", 0.9771, 0.7769, 0.9021], ["O", 0.497, 0.9165, 0.6775], ["Hf", 0.4801, 0.899, 0.8207], ["O", 0.8481, 0.8238, 0.6139], ["O", 0.8843, 0.5461, 0.6434], ["O", 0.9473, 0.1165, 0.5552], ["Hf", 0.4738, 0.7369, 0.6667]]}, "structure_after_r2scan": {"lattice_angstrom": [[10.88, 0.0, 0.0], [0.0, 10.88, 0.0], [0.0, 0.0, 31.774]], "sites_fractional": [["Si", 0.9733, 0.9775, 0.4283], ["Si", 0.2454, 0.2888, 0.4352], ["Si", 0.9971, 0.5095, 0.4309], ["Si", 0.2954, 0.7963, 0.4319], ["Si", 0.4973, 0.0023, 0.4181], ["Si", 0.703, 0.1978, 0.4326], ["Si", 0.4696, 0.4717, 0.4209], ["Si", 0.7777, 0.753, 0.4271], ["Si", 0.1183, 0.384, 0.3864], ["Si", 0.3566, 0.1361, 0.3884], ["Si", 0.1304, 0.8783, 0.3896], ["Si", 0.3717, 0.633, 0.3854], ["Si", 0.621, 0.3592, 0.3862], ["Si", 0.8613, 0.1169, 0.3869], ["Si", 0.63, 0.8671, 0.3852], ["Si", 0.876, 0.6188, 0.382], ["Si", 0.9951, 0.2486, 0.345], ["Si", 0.2473, 0.0024, 0.3435], ["Si", 0.0057, 0.7509, 0.3434], ["Si", 0.2471, 0.5028, 0.3427], ["Si", 0.4911, 0.2443, 0.3424], ["Si", 0.7475, 0.9952, 0.3411], ["Si", 0.5024, 0.7476, 0.3419], ["Si", 0.745, 0.4935, 0.3427], ["Si", 0.125, 0.125, 0.2996], ["Si", 0.375, 0.375, 0.2996], ["Si", 0.125, 0.625, 0.2996], ["Si", 0.375, 0.875, 0.2996], ["Si", 0.625, 0.125, 0.2996], ["Si", 0.875, 0.375, 0.2996], ["Si", 0.625, 0.625, 0.2996], ["Si", 0.875, 0.875, 0.2996], ["Si", 0.0, 0.0, 0.2568], ["Si", 0.25, 0.25, 0.2568], ["Si", 0.0, 0.5, 0.2568], ["Si", 0.25, 0.75, 0.2568], ["Si", 0.5, 0.0, 0.2568], ["Si", 0.75, 0.25, 0.2568], ["Si", 0.5, 0.5, 0.2568], ["Si", 0.75, 0.75, 0.2568], ["Si", 0.125, 0.375, 0.214], ["Si", 0.375, 0.125, 0.214], ["Si", 0.125, 0.875, 0.214], ["Si", 0.375, 0.625, 0.214], ["Si", 0.625, 0.375, 0.214], ["Si", 0.875, 0.125, 0.214], ["Si", 0.625, 0.875, 0.214], ["Si", 0.875, 0.625, 0.214], ["Si", 0.0, 0.25, 0.1712], ["Si", 0.25, 0.0, 0.1712], ["Si", 0.0, 0.75, 0.1712], ["Si", 0.25, 0.5, 0.1712], ["Si", 0.5, 0.25, 0.1712], ["Si", 0.75, 0.0, 0.1712], ["Si", 0.5, 0.75, 0.1712], ["Si", 0.75, 0.5, 0.1712], ["Si", 0.125, 0.125, 0.1284], ["Si", 0.375, 0.375, 0.1284], ["Si", 0.125, 0.625, 0.1284], ["Si", 0.375, 0.875, 0.1284], ["Si", 0.625, 0.125, 0.1284], ["Si", 0.875, 0.375, 0.1284], ["Si", 0.625, 0.625, 0.1284], ["Si", 0.875, 0.875, 0.1284], ["Si", 0.9993, 0.0023, 0.0877], ["Si", 0.2516, 0.2502, 0.0853], ["Si", 0.0027, 0.4996, 0.0844], ["Si", 0.2515, 0.7485, 0.0857], ["Si", 0.5019, 0.0008, 0.0827], ["Si", 0.7503, 0.2492, 0.0848], ["Si", 0.5005, 0.4989, 0.0862], ["Si", 0.7486, 0.754, 0.0841], ["Si", 0.1366, 0.3821, 0.0407], ["Si", 0.3722, 0.1259, 0.0404], ["Si", 0.1251, 0.8791, 0.0465], ["Si", 0.3832, 0.6299, 0.043], ["Si", 0.6246, 0.3748, 0.0426], ["Si", 0.8833, 0.1286, 0.043], ["Si", 0.6304, 0.8825, 0.0367], ["Si", 0.8765, 0.6256, 0.0427], ["Si", 0.0338, 0.2308, 0.0021], ["Si", 0.2266, 0.0119, 0.0003], ["Si", 0.9849, 0.7752, 0.0043], ["Si", 0.2812, 0.4942, 0.9976], ["Si", 0.4779, 0.2747, 0.9999], ["Si", 0.7878, 0.9905, 0.9963], ["Si", 0.5266, 0.7269, 0.9976], ["Si", 0.733, 0.5177, 0.0013], ["Y", 0.496, 0.5112, 0.5902], ["O", 0.8617, 0.3074, 0.6321], ["Y", 0.1747, 0.872, 0.8236], ["O", 0.1495, 0.3036, 0.8085], ["O", 0.3207, 0.4168, 0.6138], ["O", 0.8163, 0.871, 0.5283], ["Y", 0.7063, 0.7389, 0.564], ["Y", 0.6203, 0.1314, 0.9028], ["O", 0.7217, 0.2497, 0.7874], ["O", 0.5228, 0.2273, 0.9544], ["O", 0.9941, 0.279, 0.955], ["O", 0.4864, 0.2465, 0.7289], ["O", 0.4862, 0.5527, 0.6885], ["O", 0.3762, 0.319, 0.8013], ["O", 0.7611, 0.5356, 0.8303], ["Hf", 0.2652, 0.4625, 0.8209], ["O", 0.439, 0.195, 0.8691], ["O", 0.0418, 0.8084, 0.5611], ["Y", 0.724, 0.4631, 0.4822], ["O", 0.2332, 0.549, 0.9524], ["O", 0.0868, 0.1589, 0.8707], ["Hf", 0.984, 0.6958, 0.6121], ["O", 0.5721, 0.4839, 0.7831], ["O", 0.9235, 0.34, 0.8806], ["O", 0.7531, 0.9795, 0.7684], ["O", 0.886, 0.3065, 0.7328], ["O", 0.1522, 0.8828, 0.7316], ["Hf", 0.4108, 0.6296, 0.4995], ["Y", 0.5349, 0.1833, 0.7974], ["Y", 0.3317, 0.9805, 0.73], ["O", 0.1874, 0.2313, 0.5889], ["Hf", 0.5763, 0.5911, 0.8351], ["O", 0.6468, 0.3215, 0.8859], ["O", 0.3077, 0.7105, 0.6925], ["Y", 0.4554, 0.3857, 0.9051], ["Hf", 0.6877, 0.5638, 0.6784], ["O", 0.5946, 0.0954, 0.4438], ["O", 0.1683, 0.2773, 0.4789], ["Y", 0.9656, 0.23, 0.4957], ["O", 0.1154, 0.5696, 0.7023], ["O", 0.0929, 0.302, 0.6577], ["O", 0.0069, 0.0462, 0.4713], ["O", 0.6397, 0.735, 0.6986], ["Hf", 0.9247, 0.9471, 0.5715], ["Y", 0.2816, 0.7711, 0.9268], ["O", 0.8815, 0.7773, 0.8465], ["O", 0.6331, 0.6233, 0.9884], ["O", 0.3253, 0.8094, 0.7812], ["O", 0.9732, 0.3646, 0.5596], ["O", 0.1154, 0.558, 0.6104], ["O", 0.0751, 0.704, 0.7919], ["O", 0.8193, 0.5493, 0.7244], ["O", 0.3502, 0.5005, 0.534], ["O", 0.0587, 0.61, 0.4619], ["Hf", 0.8158, 0.4427, 0.5912], ["O", 0.9534, 0.9597, 0.9], ["O", 0.9441, 0.1057, 0.797], ["O", 0.5024, 0.9965, 0.7663], ["O", 0.2291, 0.0815, 0.679], ["Y", 0.0876, 0.4445, 0.9135], ["O", 0.0531, 0.7301, 0.9612], ["O", 0.4589, 0.212, 0.6424], ["Hf", 0.9772, 0.2689, 0.8235], ["O", 0.3638, 0.3833, 0.4423], ["Y", 0.1863, 0.4159, 0.5615], ["Y", 0.8032, 0.9642, 0.8319], ["O", 0.9399, 0.0289, 0.7063], ["O", 0.0134, 0.0374, 0.6222], ["O", 0.9152, 0.4181, 0.4612], ["Hf", 0.2638, 0.1963, 0.8458], ["O", 0.7647, 0.6706, 0.471], ["O", 0.8082, 0.1343, 0.8705], ["O", 0.753, 0.2527, 0.477], ["O", 0.4055, 0.5344, 0.8536], ["O", 0.3862, 0.3901, 0.9816], ["O", 0.1221, 0.1153, 0.9869], ["O", 0.8745, 0.616, 0.5582], ["O", 0.1192, 0.7681, 0.8803], ["O", 0.6149, 0.6593, 0.6217], ["O", 0.0657, 0.7954, 0.6537], ["O", 0.3032, 0.3908, 0.6928], ["O", 0.5827, 0.7627, 0.8197], ["Hf", 0.9397, 0.1379, 0.9112], ["O", 0.2767, 0.7405, 0.4791], ["Hf", 0.7669, 0.4575, 0.8961], ["O", 0.6794, 0.4608, 0.548], ["O", 0.1129, 0.525, 0.8506], ["Hf", 0.4404, 0.4276, 0.7363], ["Hf", 0.2771, 0.25, 0.6486], ["O", 0.4611, 0.7585, 0.9541], ["Hf", 0.8402, 0.1308, 0.743], ["O", 0.6979, 0.1165, 0.6956], ["Hf", 0.6021, 0.2583, 0.6747], ["Hf", 0.0792, 0.9637, 0.6778], ["Hf", 0.7592, 0.4266, 0.7688], ["Hf", 0.9569, 0.6043, 0.8288], ["O", 0.5974, 0.0107, 0.8458], ["O", 0.9368, 0.438, 0.7973], ["O", 0.8787, 0.8708, 0.9834], ["O", 0.2908, 0.0451, 0.8097], ["Y", 0.9695, 0.4314, 0.6886], ["O", 0.5345, 0.5338, 0.4635], ["O", 0.3415, 0.8567, 0.8663], ["O", 0.8888, 0.8524, 0.4417], ["O", 0.9243, 0.5873, 0.8956], ["O", 0.771, 0.0678, 0.9521], ["O", 0.4048, 0.9008, 0.4417], ["Y", 0.6397, 0.9277, 0.7168], ["Hf", 0.2539, 0.5518, 0.6557], ["Hf", 0.1948, 0.6953, 0.742], ["O", 0.2573, 0.3566, 0.8848], ["O", 0.6486, 0.4152, 0.6315], ["Hf", 0.0051, 0.2169, 0.6061], ["O", 0.6096, 0.5534, 0.8962], ["O", 0.3705, 0.6529, 0.6179], ["Y", 0.9559, 0.7311, 0.5028], ["O", 0.7857, 0.4566, 0.9585], ["O", 0.6439, 0.4038, 0.7131], ["O", 0.3023, 0.5449, 0.766], ["O", 0.5236, 0.6891, 0.5397], ["O", 0.2643, 0.9414, 0.9584], ["Hf", 0.9622, 0.7806, 0.9065], ["O", 0.4636, 0.909, 0.6831], ["Hf", 0.462, 0.895, 0.8211], ["O", 0.837, 0.8299, 0.6105], ["O", 0.8602, 0.5619, 0.6402], ["O", 0.9244, 0.1272, 0.5536], ["Hf", 0.4726, 0.7331, 0.6639]]}, "definitions": "The barrier for holes is the channel's valence edge less the insulator's, and that for electrons is the insulator's conduction edge less the channel's. By our own rule, the glass's valence edge passes over one filled level for every 20 anions, which in oxides usually puts it 0.2 to 0.7 eV under the highest, and with nitrogen can put it further. Its conduction edge passes over up to as many empty levels that are spread over fewer than ten atoms.", "run_times": ["r²SCAN and HSE06 on the channel's crystal in our DFT code (8 atoms): 26 s on 16 vCPUs (Intel Xeon).", "melt, quench and vibrations of the glass with PET-MAD, 6 runs (98 atoms): 840 to 2,574 s each on 4 vCPUs (AMD EPYC, Intel Xeon).", "r²SCAN relaxation of the glass in our DFT code, 6 runs (98 atoms): 110 to 1,325 s each on 16 vCPUs (AMD EPYC, Intel Xeon).", "levels of the glass in our DFT code, once with HSE06 and twice with dielectric-dependent PBE0, 6 runs (98 atoms): 412 to 1,794 s each on 16 vCPUs (AMD EPYC, Intel Xeon).", "melt and quench of the insulator on the channel with PET-MAD, 10 runs (216 atoms): 438 to 1,717 s each on 16 vCPUs (AMD EPYC, Intel Xeon).", "r²SCAN relaxation of the stack in our DFT code, 10 runs (216 atoms): 121 to 607 s each on 16 vCPUs (AMD EPYC, Intel Xeon)."]}